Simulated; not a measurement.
{"formula": "Au2Zn3Ga", "space_group": "Pmc2_1", "property": "Bader charges", "method": {"name": "r²SCAN, with Bader's analysis of the density", "program": "our DFT code", "known_error": "In our tests on over 100 crystals, our DFT code's and VASP's mean charges of an element differed by 0.01 e in the median, and by about 0.3 e at most, in perchlorates, where our DFT code's match a calculation with all the electrons."}, "notes": ["Sites are numbered by element in the order of the structure's list, and are given only where an element's atoms differ by 0.05 e or more.", "A Bader charge is not an oxidation state: in a salt it's usually smaller, and in an alloy it also counts how the atoms share the space.", "Our own script averages the atoms' charges, and gives any maximum of the density on a bond between two like atoms of a non-metal or metalloid to those atoms.", "Electrons between the atoms, as in an electride, count as an atom's unless the density has a maximum there.", "The values leave out spin–orbit coupling."], "structure": {"cell": {"a": 3.333, "b": 8.622, "c": 6.829}, "sites": [["Au", "2a", 0, 0.1161, 0], ["Au", "2b", 0.5, 0.3837, 0.4643], ["Zn", "2a", 0, 0.176, 0.6183], ["Zn", "2a", 0, 0.4146, 0.1568], ["Zn", "2b", 0.5, 0.3298, 0.8546], ["Ga", "2b", 0.5, 0.0979, 0.3064]], "relaxed_in": "r²SCAN", "starting_structure": "a calculated one from the Alexandria database"}, "values": {"mean_charges_e": {"Au": -0.91, "Zn": 0.43, "Ga": 0.52}, "charges_of_unlike_sites_e": {"Zn1": 0.41, "Zn2": 0.5, "Zn3": 0.4}, "mean_basin_volumes_Å3": {"Au": 22.0, "Zn": 13.2, "Ga": 14.7}}, "ground_state": {"method": "r²SCAN", "program": "our DFT code", "energy_above_hull_meV_per_atom": 50, "magnetic_order": "none"}, "run_times": {"this_property": ["Our DFT code, r²SCAN single point with Bader charges (12 atoms, 440 k-points): 69 s on 4 vCPUs (AMD EPYC)."]}}